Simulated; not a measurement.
{"formula": "AuGa2", "space_group": "Fm-3m", "property": "shifts of the vibrations at Γ with pressure", "method": {"name": "harmonic modes at Γ, from force constants by perturbation theory in r²SCAN, in cells with 2% less and more volume, with the shape and atoms relaxed", "program": "The DFT code, with our own scripts for the modes and their slopes", "known_error": "In our only test on a metal, Sb, the slope was nearly twice the measured one, while in 14 insulators without moments, half of 62 measured slopes, all under 10 cm⁻¹ per GPa, were met within 0.4."}, "notes": ["A Grüneisen parameter is −d ln ν/d ln V, and a slope is that times the frequency over the bulk modulus, both at zero pressure and 0 K.", "In our tests, two codes' Grüneisen parameters differed by up to 0.15 for lines above 170 cm⁻¹, and mostly by up to 0.4 for those from 90 to 150, and none under 90 was compared. For a line near 90 cm⁻¹ that pressure softens fast, they were −5.9 and −4.4.", "In our tests on 20 non-magnetic metals in r²SCAN, 1.5 times the k-points along each axis changed the highest line's Grüneisen parameter by 3% or less in 18, and by 10 and 14% in the other two.", "The k-points can move a metal's low modes far: in our tests a denser mesh raised one by half in one metal, and made a large imaginary one real in another.", "The values leave out spin–orbit coupling."], "caution": "Some of these results are doubtful; see the notes after them.", "structure": {"cell": {"a": 6.099}, "sites": [["Au", "4a", 0, 0, 0], ["Ga", "8c", 0.25, 0.25, 0.25]], "relaxed_in": "r²SCAN", "starting_structure": "a measured one from the Crystallography Open Database"}, "values": {"highest_mode_slope_cm-1_per_GPa": 4.0, "highest_mode_gruneisen_parameter": 2.4, "least_gruneisen_parameter_of_modes_from_50_cm-1": 2.0, "modes": [{"frequency_cm-1": 135, "symmetry": "T2g", "allowed_in": "Raman", "gruneisen_parameter": 2.0, "slope_cm-1_per_GPa": 3.0, "kinetic_energy_and_motion": "Ga 100%"}, {"frequency_cm-1": 149, "symmetry": "T1u", "allowed_in": "infrared", "gruneisen_parameter": 2.4, "slope_cm-1_per_GPa": 4.0, "kinetic_energy_and_motion": "Ga 59%, Au 41%"}], "bulk_modulus_GPa": 89}, "ground_state": {"method": "r²SCAN", "program": "dft", "energy_above_hull_meV_per_atom": 0, "magnetic_order": "none"}, "notes_on_the_results": {"notes": ["If it's really a metal, free electrons largely hide the infrared lines.", "A separate calculation of its harmonic spectrum, by frozen waves, found no imaginary mode at its own wavevectors."]}, "run_times": {"this_property": ["r²SCAN relaxation in a fixed cell (3 atoms, 16×16×16 k-mesh, 1 step): 8 s on 4 vCPUs (AMD EPYC).", "r²SCAN relaxation in a fixed cell, 2 runs (3 atoms, 16×16×16 k-mesh, 1 step): 10 to 11 s each on 4 vCPUs (AMD EPYC).", "r²SCAN DFPT Γ-point phonons with their ground state, 3 runs (3 atoms, 15×15×15 k-mesh): 50 to 65 s each on 16 vCPUs (AMD EPYC), summing to 2.9 min.", "Together these used 48 vCPU-minutes."]}}